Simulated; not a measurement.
{"formula": "AuAsTeO6", "space_group": "P-31c", "property": "electric field gradients and quadrupole couplings", "method": {"name": "r²SCAN", "program": "dft", "known_error": "These runs use's own PAW data, which differ from the ground state's."}, "notes": ["The gradients are for atoms at rest. Vzz is the tensor's principal value of largest size. A coupling is the size of eQVzz/h, for the isotope's tabulated quadrupole moment Q (Stone, IAEA, INDC(NDS)-0833, 2021).", "Spin–orbit coupling is left out, which can move the gradients at and beside Au and Te. In our tests it moved some heavy elements' by next to nothing, and Bi's in Bi₂Se₃ by over half."], "caution": "Some of these results are doubtful; see the notes after them.", "structure": {"cell": {"a": 5.04, "c": 10.705}, "sites": [["Au", "2b", 0, 0, 0], ["As", "2c", "1/3", "2/3", 0.25], ["Te", "2d", "2/3", "1/3", 0.25], ["O", "12i", 0.0136, 0.3844, 0.1513]], "relaxed_in": "r²SCAN", "starting_structure": "a guess, made by putting other elements into a known structure and scaling its cell"}, "values": {"sites": {"Au": {"Vzz_1e21_V_per_m2": -7.41, "asymmetry": 0.0, "Vzz_axis": "along c", "isotope": "197Au", "quadrupole_coupling_size_MHz": 98.0, "highest_NQR_line_MHz": 49.0}, "As": {"Vzz_1e21_V_per_m2": 1.98, "asymmetry": 0.0, "isotope": "75As", "quadrupole_coupling_size_MHz": 14.9, "highest_NQR_line_MHz": 7.44}, "Te": {"Vzz_1e21_V_per_m2": 5.89, "asymmetry": 0.0}, "O": {"Vzz_1e21_V_per_m2": -12.7, "asymmetry": 0.72, "isotope": "17O", "quadrupole_coupling_size_MHz": 7.86, "highest_NQR_line_MHz": 2.18}}}, "ground_state": {"method": "r²SCAN", "program": "dft", "energy_above_hull_meV_per_atom": 132, "magnetic_order": "none"}, "notes_on_the_results": {"notes": ["By Löwdin's projections in the DFT code, Au's d orbitals hold 9.87 electrons, and dxy + dx²−y² − (dxz + dyz)/2 − dz² is 0.00, with z along the axis of Vzz. These counts move charge from anions to cations, so they compare only between sites with like neighbours, and to about 0.03 electron. A positive imbalance makes Vzz more positive, but uneven p orbitals, which aren't counted, often outweigh it.", "The gradient at Au is less sure than the known error says. Those of linear gold(I) were 11 to 38% too small, and those of square-planar gold(III) up to 1.9 mm/s off, most of all where the measured one is near zero.", "At As, Te and O, a coarser mesh of k-points may change the gradient by up to a quarter, or by 0.04 × 10²¹ V/m² where it is small.", "The remaining notes are on the crystal's structure and ground state.", "The ground state's bands, in r²SCAN, touch or overlap only slightly, and that functional can close a real gap."]}, "run_times": {"this_property": ["r²SCAN single point with electric field gradients (18 atoms, 1,014 k-points): 72 s on 4 vCPUs (Intel Xeon).", "r²SCAN single point with electric field gradients on a coarser k-mesh as a check (18 atoms, 500 k-points): 47 s on 4 vCPUs (Intel Xeon).", "r²SCAN single point (18 atoms, 500 k-points): 11 s on 16 vCPUs (AMD EPYC).", "Together these used 11 vCPU-minutes."]}}